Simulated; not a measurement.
{"formula": "InF3", "space_group": "R-3c", "property": "relaxed structure and ground state", "method": {"name": "r²SCAN+D3", "program": "dft", "in_general": "The crystal is relaxed with density functional theory in a plane-wave PAW code, using r²SCAN+D3, with spin. That is r²SCAN, a meta-GGA functional, with the D3(BJ) correction for dispersion forces. DFT starts from a learned potential's guess (PET-MAD or PET-OMat) where that lies near the starting structure, and from the starting structure too where the guess goes far. A few collinear magnetic orders are tried wherever a moment survives, and the relaxation keeps the starting symmetry unless such an order lowers it. All this is at 0 K, for perfectly ordered crystals, without zero-point energy, spin–orbit coupling or a Hubbard U. D3 adds an attraction between pairs of atoms, whose strength goes by their elements and their numbers of neighbours. It is used with Becke–Johnson damping and without its three-body term. D4 has one, but its pair terms differ too, since they depend on charges and have other fitted numbers. In the binding between layers, chains or molecules, that difference outweighed the triples in about half of 38 crystals that we compared. For some elements the pairs' strength can change abruptly with the number of neighbours, which put steps of up to 75 meV per atom in the energies of their measured crystals as we scaled the cells. Such steps turned up with Cr, Mn, Fe, Co, Ni, Ge, Mo, Tc, Ru, Pd, In, Sn, W, Re, Tl and Pb, though seldom with some of them."}, "notes": ["The dispersion term of r²SCAN+D3 can change abruptly with an atom's number of neighbours. As we scaled measured crystals' cells, this put steps of up to 5 meV per atom in the energies of some with In. We didn't check this crystal or its elements' references for such a step. One could make its cell and energy wrong."], "values": {"volume_Å3_per_atom": 14.32, "density_g_per_cm3": 4.98, "formation_energy_eV_per_atom": -2.815, "band_gap_eV": 5.16, "least_direct_gap_eV": 5.19, "magnetic_order": "none"}, "structure": {"cell": {"a": 5.202, "c": 14.663}, "sites": [["In", "6b", 0, 0, 0], ["F", "18e", 0.3562, 0, 0.25]], "relaxed_in": "r²SCAN+D3", "starting_structure": "a measured one from the Crystallography Open Database", "before_relaxation": {"space_group": "R-3c", "cell": {"a": 5.41, "c": 14.377}, "sites": [["In", "6b", 0, 0, 0], ["F", "18e", 0.3916, 0, 0.25]]}}, "measured": ["Measured at an unlisted temperature: a = 5.410 Å and c = 14.377 Å (Hoppe and Kissel, Journal of Fluorine Chemistry 24, 327, 1984; COD 1535574). The relaxed volume is 5.7% smaller. In the measured cell, the relaxed fractional coordinates put every atom within 0.20 Å of its measured place."], "notes_on_the_results": {"notes": ["Relaxed InF₃: space group R-3c, 8 atoms in the primitive cell, 14.32 Å³ per atom, 4.98 g/cm³", "Neighbours: In has 6 F at 2.08 Å [InF₆ octahedron]. F has 2 In at 2.08 Å (138° apart). The shortest In–In distance is 3.87 Å.", "DFT ends in this structure both from the starting structure and from a learned potential's guess.", "Formation energy: −2.815 eV per atom, from fcc In (space group Fm-3m, not its usual form) and F₂ molecules.", "Magnetism: no moments survive from a start with parallel spins.", "Band gap (r²SCAN+D3): 5.16 eV, indirect, from the zone-boundary point k = (0, 0.5, 1) to Γ. The least direct gap is 5.19 eV, at Γ. Here k is in the reciprocal axes of the conventional cell."]}, "run_times": {"this_calculation": ["r²SCAN+D3 single point, 3 runs (8 atoms): from 4 s (7×7×7 k-mesh) to 6 s (108 k-points, spin-polarised) on 4 vCPUs (AMD EPYC), summing to 16 s.", "r²SCAN+D3 relaxation, 2 runs (8 atoms): 9 s (108 k-points, 6 steps) and 10 s (4×4×4 k-mesh, 7 steps) on 4 vCPUs (AMD EPYC).", "r²SCAN+D3 single point with band energies, 2 runs (8 atoms, 108 k-points): 2 s (bands at 8 k-points) and 4 s (bands at 66 k-points) on 4 vCPUs (AMD EPYC).", "s-dftd3, D3 dispersion energies at several volumes (8 atoms): 1 s on 4 vCPUs (AMD EPYC).", "Together these used 2.8 vCPU-minutes."]}}